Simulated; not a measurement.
{"formula": "TlBi2O4Br", "space_group": "P4/mmm", "property": "effective masses", "method": {"name": "r²SCAN without spin–orbit coupling or phonons, as the bare bands' conductivity masses, averaged over each edge's carriers at 300 K", "program": "The DFT code and BoltzTraP2 26.3.1", "known_error": "Without spin–orbit coupling, masses in compounds of Tl, Pb, Bi, Po or At can be far off, and in our tests on two lead chalcogenides were about four times the measured ones or more."}, "notes": ["A carrier's mass is the harmonic mean over directions.", "The distance to the next band is the least at one k-point, among the states within 0.1 eV of the edge.", "Spin–orbit coupling on its heavy atoms can change the masses markedly.", "The remaining notes are on the crystal's structure and ground state.", "The gap in r²SCAN is typically 20 to 30% too narrow, by our tests.", "With spin–orbit coupling a gap in r²SCAN is usually too narrow, so it needn't be nearer the real one than the gap without."], "values": {"electron_mass_mₑ": 0.31, "electron_masses_by_direction_mₑ": {"in the ab plane": 0.26, "along c": 0.53}, "electron_density_of_states_mass_mₑ": 0.32, "effective_density_of_conduction_states_at_300_K_per_cm3": 4.5e+18, "conduction_bottom_at": "Γ", "distance_to_the_next_conduction_band_eV": 0.53, "hole_mass_mₑ": 1.1, "hole_masses_by_direction_mₑ": {"in the ab plane": 1.1, "along c": 1.0}, "hole_density_of_states_mass_mₑ": 1.9, "effective_density_of_valence_states_at_300_K_per_cm3": 6.6e+19, "valence_top_at": "R", "distance_to_the_next_valence_band_eV": 0.62}, "structure": {"cell": {"a": 3.88, "c": 9.307}, "sites": [["Tl", "1a", 0, 0, 0], ["Bi", "2h", 0.5, 0.5, 0.2678], ["Br", "1b", 0, 0, 0.5], ["O", "4i", 0, 0.5, 0.1498]], "relaxed_in": "r²SCAN", "starting_structure": "a calculated one, made by putting other elements into a structure from the Materials Project or the Crystallography Open Database and relaxing it with the learned potential PET-OMat"}, "ground_state": {"method": "r²SCAN", "program": "dft", "energy_above_hull_meV_per_atom": 0, "magnetic_order": "none"}, "run_times": {"this_property": ["r²SCAN single point with band energies, 2 runs (8 atoms, 72 k-points): 5 s (bands at 50 k-points) and 6 s (bands at 54 k-points) on 4 vCPUs (AMD EPYC).", "r²SCAN single point with band energies, 4 runs (8 atoms, 72 k-points): from 5 s (bands at 241 k-points) to 10 s (bands at 245 k-points) on 16 vCPUs (AMD EPYC), summing to 28 s.", "BoltzTraP2, band interpolation and Boltzmann transport (8 atoms, 3 bands, 550 irreducible k-points): 17 s on 4 vCPUs (Intel Xeon).", "Together these used 9.3 vCPU-minutes."]}}